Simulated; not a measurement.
{"formula": "CaAl2O4", "space_group": "Pnma", "property": "electronic permittivity and Born charges", "method": {"name": "HSE06 perturbation theory, with the ions held, on the structure from r²SCAN", "program": "dft", "known_error": "In our tests of HSE06 on 19 crystals without moments, the electronic permittivity was typically 2% from the measured one, and at worst 35% too low."}, "notes": ["The indices and the reflectance, at normal incidence, hold well below the gap and above the vibrations, and the polarisability is by Clausius and Mossotti's relation. A single permittivity is a mean over directions, and the single index and the reflectance follow from the mean electronic permittivity. The principal indices are listed lowest first, and the birefringence is their spread.", "Tensors have x along a and y in the plane of a and b, and a Born tensor is that of the atom at its site's listed position, with a row for each direction of the field. An element's sites are numbered in the structure's order.", "The structure's stability wasn't tested in HSE06.", "The remaining notes are on the crystal's structure and ground state.", "The measured crystal that matches it was made under high pressure, and may be only metastable at normal pressure.", "A real form can lie above another if it is made at high pressure or temperature. DFT can also misrank two forms, as r²SCAN puts rutile above anatase, and hcp Co above bcc.", "The gap in r²SCAN is typically 20 to 30% too narrow, by our tests."], "caution": "The crystal's structure or ground state is in some doubt; see the notes after the results.", "structure": {"cell": {"a": 8.906, "b": 2.867, "c": 10.312}, "sites": [["Ca", "4c", 0.2421, 0.25, 0.1559], ["Al", "4c", 0.0617, 0.25, 0.3891], ["Al", "4c", 0.0814, 0.25, 0.8973], ["O", "4c", 0.0774, 0.25, 0.5719], ["O", "4c", 0.2967, 0.25, 0.8466], ["O", "4c", 0.3857, 0.25, 0.5196], ["O", "4c", 0.4738, 0.25, 0.2845]], "relaxed_in": "r²SCAN", "starting_structure": "a measured one from the Crystallography Open Database"}, "values": {"electronic_permittivity": 3.26, "refractive_index": 1.8, "principal_refractive_indices": [1.8, 1.805, 1.81], "birefringence": 0.01, "reflectance_below_the_gap": 0.082, "electronic_polarisability_Å3_per_formula_unit": 6.75, "electronic_permittivity_tensor": [[3.27, 0, 0], [0, 3.26, 0], [0, 0, 3.24]], "born_charges_e": [{"site": "Ca", "mean": 2.38, "tensor": [[2.53, 0, 0.02], [0, 2.25, 0], [0.08, 0, 2.37]]}, {"site": "Al1", "mean": 2.99, "tensor": [[2.89, 0, -0.02], [0, 3.1, 0], [-0.08, 0, 3.0]]}, {"site": "Al2", "mean": 2.96, "tensor": [[2.9, 0, -0.11], [0, 3.09, 0], [-0.13, 0, 2.88]]}, {"site": "O1", "mean": -2.08, "tensor": [[-2.07, 0, -0.13], [0, -2.16, 0], [-0.03, 0, -2.01]]}, {"site": "O2", "mean": -2.1, "tensor": [[-2.31, 0, -0.08], [0, -2.14, 0], [-0.05, 0, -1.86]]}, {"site": "O3", "mean": -2.09, "tensor": [[-1.96, 0, 0.09], [0, -2.19, 0], [0.09, 0, -2.12]]}, {"site": "O4", "mean": -2.06, "tensor": [[-1.97, 0, 0.13], [0, -1.94, 0], [0.13, 0, -2.27]]}]}, "measured": ["Measured on CaAl2O4 (P21/c): refractive index 1.643 (at 589 nm, single value).", "Measured on CaAl2O4 (P21/c): refractive index 1.643 (at 589 nm).", "Measured on CaAl2O4 (P21/c): size of the birefringence 0.02 (single crystal, at 589 nm)."], "ground_state": {"method": "r²SCAN", "program": "dft", "energy_above_hull_meV_per_atom": 31, "magnetic_order": "none"}, "notes_on_the_results": {"notes": ["The remaining notes are on the crystal's structure and ground state.", "The crystal lies 31 meV per atom above another structure of this formula, one from the Materials Project in space group P2_1/m."]}, "run_times": {"this_property": ["HSE06 single point (28 atoms, 12 k-points): 54 s on 16 vCPUs (AMD EPYC).", "HSE06 DFPT permittivity and Born charges with their ground state (28 atoms, 12 k-points): 6.2 min on 16 vCPUs (AMD EPYC).", "Together these used 1.9 vCPU-hours."]}}